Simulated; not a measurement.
{"formula": "Ca4SbAsO", "space_group": "I4mm", "property": "Bader charges", "method": {"name": "r²SCAN, with Bader's analysis of the density", "program": "our DFT code", "known_error": "In our tests on over 100 crystals, our DFT code's and VASP's mean charges of an element differed by 0.01 e in the median, and by about 0.3 e at most, in perchlorates, where our DFT code's match a calculation with all the electrons."}, "notes": ["Sites are numbered by element in the order of the structure's list, and are given only where an element's atoms differ by 0.05 e or more.", "A Bader charge is not an oxidation state: in a salt it's usually smaller, and in an alloy it also counts how the atoms share the space.", "Our own script averages the atoms' charges, and gives any maximum of the density on a bond between two like atoms of a non-metal or metalloid to those atoms.", "The values leave out spin–orbit coupling.", "The remaining notes are on the crystal's structure and ground state.", "The gap in r²SCAN is typically 20 to 30% too narrow, by our tests.", "With spin–orbit coupling a gap in r²SCAN is usually too narrow, so it needn't be nearer the real one than the gap without."], "structure": {"cell": {"a": 4.594, "c": 16.121}, "sites": [["Ca", "2a", 0, 0, 0], ["Ca", "2a", 0, 0, 0.3458], ["Ca", "4b", 0, 0.5, 0.1581], ["Sb", "2a", 0, 0, 0.8026], ["As", "2a", 0, 0, 0.5286], ["O", "2a", 0, 0, 0.1462]], "relaxed_in": "r²SCAN", "starting_structure": "a calculated one, made by putting other elements into a structure from the Materials Project or the Crystallography Open Database and relaxing it with the learned potential PET-OMat"}, "values": {"mean_charges_e": {"Ca": 1.43, "Sb": -2.1, "As": -2.1, "O": -1.54}, "charges_of_unlike_sites_e": {"Ca1": 1.47, "Ca2": 1.44, "Ca3": 1.41}, "mean_basin_volumes_Å3": {"Ca": 14.3, "Sb": 52.4, "As": 44.4, "O": 16.0}}, "ground_state": {"method": "r²SCAN", "program": "our DFT code", "energy_above_hull_meV_per_atom": 1, "magnetic_order": "none"}, "run_times": {"this_property": ["Our DFT code, r²SCAN single point with Bader charges (7 atoms, 243 k-points): 10 s on 4 vCPUs (AMD EPYC)."]}}